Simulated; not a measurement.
{"formula": "As2S5", "space_group": "C2/c", "property": "refractive index and optical absorption", "method": {"name": "r²SCAN+rVV10 by independent particles, moved to HSE06's gap, without excitons, local fields, phonons or spin–orbit coupling", "program": "dft", "known_error": "In our tests on 54 crystals with direct gaps over 1.2 eV, it missed the refractive index measured below the gap by 3% on average, while Abbe numbers were about a quarter too high, and absorption near the edge was often only half the measured."}, "notes": ["Local fields would lower the index and the absorption most for light polarised perpendicular to its chains.", "The onsets share the error of HSE06's gap. In our tests on 150 semiconductors to which it gave 1 to 4 eV, HSE06 missed the measured gap by 0.3 eV on average, and was up to about 1 eV too narrow in ionic ones.", "Coordinates of k are in the reciprocal axes of the conventional cell.", "The remaining notes are on the crystal's structure and ground state.", "The gap in r²SCAN+rVV10 is typically 20 to 30% too narrow, by our tests."], "values": {"refractive_index_at_long_wavelengths": 2.66, "electronic_permittivity": 7.06, "refractive_index_at_589_nm": 3.03, "refractive_index_at_589_nm_by_polarisation": {"along b": 2.59, "nearly perpendicular to the bc plane": 2.72, "at 3° from c": 3.66}, "birefringence_at_long_wavelengths": 0.69, "birefringence_at_589_nm": 1.068, "abbe_number": null, "onset_of_direct_absorption_at_1_per_μm_eV": 2.3, "onset_above_band_gap_eV": 0.11, "onset_of_direct_absorption_at_10_per_μm_eV": 2.42, "direct_absorption_at_589_nm_per_μm": 0, "efficiency_of_an_ideal_solar_cell_0.5_μm_thick_by_direct_absorption_percent": 15.6}, "measured": ["Measured on As2S5 (amorphous): refractive index 2.2 (at 633 nm)."], "structure": {"cell": {"a": 14.224, "b": 8.616, "c": 6.201, "beta": 112.05}, "sites": [["As", "8f", 0.1263, 0.0888, 0.2716], ["S", "4e", 0, 0.9137, 0.25], ["S", "8f", 0.0399, 0.4197, 0.4195], ["S", "8f", 0.223, 0.077, 0.665]], "relaxed_in": "r²SCAN+rVV10", "starting_structure": "a calculated one from the Open Quantum Materials Database"}, "ground_state": {"method": "r²SCAN+rVV10", "program": "dft", "energy_above_hull_meV_per_atom": 67, "magnetic_order": "none"}, "notes_on_the_results": {"notes": ["Every transition is moved up by 0.69 eV, which makes the least direct gap 2.29 eV, as in HSE06. The band gap in HSE06 is 2.19 eV, and without phonons nothing is absorbed between the two.", "The transition across r²SCAN+rVV10's least direct gap, at a point near k = (0, 0.4, 0), is weak: its Kane energy 2|p|²/m is 0.03 eV, as a mean over polarisations. The first transition at that point whose mean Kane energy is 1 eV or more lies 1.20 eV higher.", "Some polarisation reaches 1 per μm at 2.29 eV, and at 2.46 eV all of them do, a spread of 0.18 eV. The first polarisation lies at 6° from c and the last perpendicular to the bc plane, 85° apart.", "Up to 9 eV, the mean ε₂, smoothed, has peaks of 6.3 at 3.6 eV, 9.0 at 4.4 eV, 8.8 at 5.3 eV and 7.1 at 6.3 eV.", "The mean index rises by 0.2428 from 656 to 486 nm, for an Abbe number of 8.4, which doesn't count, since the crystal absorbs at or near those wavelengths.", "Sunlight (AM1.5G) offers 10.8 mA/cm² above the band gap of 2.19 eV, of which a film 500 nm thick on a mirror, with no reflection at its front, absorbs 9.0 by direct transitions. With only the radiative loss of a perfect absorber with that gap, a film's efficiency would be 15.6%."]}, "run_times": {"this_property": ["HSE06 single point with band energies (14 atoms, 30 k-points, bands at 5 k-points): 25 s on 16 vCPUs (AMD EPYC).", "r²SCAN+rVV10 single point with independent-particle optics, 2 runs (14 atoms, 60 k-points): 21 s (1 k-point for the optics, 25 empty bands) and 11 min (65 empty bands) on 4 vCPUs (AMD EPYC).", "Together these used 51 vCPU-minutes."]}}